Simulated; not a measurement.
{"formula": "BaPdRhO6", "space_group": "P312", "property": "refractive index and optical absorption", "method": {"name": "r²SCAN by independent particles, moved to HSE06's gap, without excitons, local fields, phonons or spin–orbit coupling", "program": "dft", "known_error": "We have no test on magnets, and in our tests on 54 other crystals with direct gaps over 1.2 eV, it missed the refractive index measured below the gap by 3% on average."}, "notes": ["The onsets share the error of HSE06's gap. In our one test on a magnet of a 4d or 5d metal HSE06's gap was about 2 eV wider than the measured one, and in 44 magnetic insulators of 3d metals it missed by 0.7 eV on average.", "The remaining notes are on the crystal's structure and ground state.", "r²SCAN can choose the wrong magnetic order, or give one to a crystal that really has none."], "caution": "Some of these results are doubtful; see the notes after them.", "values": {"refractive_index_at_long_wavelengths": 3.01, "electronic_permittivity": 9.08, "refractive_index_at_589_nm": 1.28, "refractive_index_at_589_nm_by_polarisation": {"across c": 0.82, "along c": 2.19}, "birefringence_at_long_wavelengths": 0.511, "birefringence_at_589_nm": 1.377, "abbe_number": null, "onset_of_direct_absorption_at_1_per_μm_eV": 1.22, "onset_above_band_gap_eV": 0.22, "onset_of_direct_absorption_at_10_per_μm_eV": 1.53, "direct_absorption_at_589_nm_per_μm": 28, "efficiency_of_an_ideal_solar_cell_0.5_μm_thick_by_direct_absorption_percent": 25.3}, "structure": {"cell": {"a": 5.203, "c": 5.758}, "sites": [["Ba", "1a", 0, 0, 0], ["Pd", "1d", "1/3", "2/3", 0.5], ["Rh", "1f", "2/3", "1/3", 0.5], ["O", "6l", 0.3794, 0.0074, 0.6867]], "relaxed_in": "r²SCAN", "starting_structure": "a calculated one from the Alexandria database"}, "ground_state": {"method": "r²SCAN", "program": "dft", "energy_above_hull_meV_per_atom": 95, "magnetic_order": "antiferromagnetic"}, "notes_on_the_results": {"notes": ["Every transition is moved up by 0.80 eV, which makes the least direct gap 1.20 eV, as in HSE06. The band gap in HSE06 is 1.01 eV, and without phonons nothing is absorbed between the two.", "The transition across r²SCAN's least direct gap is forbidden or nearly so: its Kane energy 2|p|²/m is under 0.01 eV. No transition at that point up to 3.0 eV higher has a mean Kane energy of 1 eV.", "The polarisations' onsets lie close together: their spread, from where one reaches 1 per μm to where all do, is 0.08 eV.", "Up to 8 eV, the mean ε₂, smoothed by 0.1 eV, has 6 peaks, of which the lowest in energy and the most prominent are 17 at 1.8 eV, 4.3 at 3.3 eV, 7.1 at 4.7 eV and 12 at 6.3 eV.", "Light of 589 nm lies above the direct gap, so the index there is the real part of a complex one, which we haven't tested and which can change fast with the wavelength. The mean index doesn't rise from 656 nm to 486, where it is 2.80 and 2.40, so it has no Abbe number.", "Sunlight (AM1.5G) offers 47.9 mA/cm² above the band gap of 1.01 eV, of which a film 500 nm thick on a mirror, with no reflection at its front, absorbs 38.7 by direct transitions. With only the radiative loss of a perfect absorber with that gap, a film's efficiency would be 25.3%. That is as uncertain as the absorption near the edge.", "The shift exceeds the gap that it corrects, so the strength of the absorption near the edge is uncertain. Where that absorption is strong, the index is uncertain too, even at long wavelengths. In a magnet one shift for all transitions is crude, and those within an ion's own shell, which colour many such crystals, are missing.", "HSE06 can hold up moments and open a false gap in a compound of a 4d or 5d metal that is really a metal, as many ruthenates and molybdates are.", "The remaining notes are on the crystal's structure and ground state.", "Without a U, the gap in r²SCAN of a compound with moments on an open d shell can be several times too narrow.", "The ground state leaves out spin–orbit coupling, which is strong on Rh, and can change or remove the moments, and with them the order and any gap."]}, "run_times": {"this_property": ["HSE06 single point with band energies (18 atoms, 32 k-points, bands at 3 k-points, spin-polarised): 73 s on 16 vCPUs (AMD EPYC).", "r²SCAN single point with independent-particle optics, 2 runs (18 atoms, 500 k-points, spin-polarised): 39 s (1 k-point for the optics, 52 empty bands) and 17 min (87 empty bands, k·p interpolation between the k-points) on 16 vCPUs (AMD EPYC).", "Together these used 5.0 vCPU-hours."]}}